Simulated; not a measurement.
{"formula": "CaZnMnF6", "space_group": "P-31c", "property": "band gap", "method": {"name": "HSE06, without phonons or spin–orbit coupling", "program": "dft", "known_error": "We have no test on such salts of divalent manganese, and in our tests on ten ionic halides without moments, to which it gave 4 to 6 eV, HSE06 was 1.1 to 2.6 eV narrower than the measured band gap."}, "notes": ["Excitations within a partly filled d shell can absorb light far below this gap.", "The remaining notes are on the crystal's structure and ground state.", "r²SCAN+U can choose the wrong magnetic order, or give one to a crystal that really has none."], "structure": {"cell": {"a": 5.481, "c": 9.006}, "sites": [["Ca", "2c", "1/3", "2/3", 0.25], ["Zn", "2d", "2/3", "1/3", 0.25], ["Mn", "2b", 0, 0, 0], ["F", "12i", 0.0309, 0.3449, 0.6276]], "relaxed_in": "r²SCAN+U (U = 1.7 eV on Mn)", "starting_structure": "a calculated one from the Alexandria database"}, "values": {"band_gap_eV": 5.17, "gap_type": "indirect, but nearly direct", "valence_top_at": "L", "conduction_bottom_at": "Γ", "least_direct_gap_eV": 5.18, "least_direct_gap_at": "Γ", "sizes_of_the_largest_moments_within_atomic_spheres_μB": {"Mn": 4.32}}, "ground_state": {"method": "r²SCAN+U", "program": "dft", "energy_above_hull_meV_per_atom": 65, "band_gap_eV": 3.98, "magnetic_order": "antiferromagnetic"}, "run_times": {"this_property": ["HSE06 single point (18 atoms, 32 k-points, spin-polarised): 31 s on 16 vCPUs (AMD EPYC)."]}}